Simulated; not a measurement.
{"material": "amorphous SiO₂/largely crystalline HfO₂ with an oxide layer of 75% Ga and 25% Y", "family": "dipole layers between amorphous silica and largely crystalline hafnia", "design": {"dopant": "Ga", "codopant": "Y", "share": 25}, "added_cations_1e14_per_cm2": {"Ga": 5.44, "Y": 1.81}, "method": "Learned potentials made this structure. NEP89 quenched the two films, and PET-MAD relaxed them, and then, with every mass set to 25 u, melted the middle of the stack at 5000 K, held it at 3200 K for 4.5 ps, cooled it to 1400 K in 9 ps and then to 100 K, and relaxed it. r²SCAN at 500 eV (PAW, Γ point, dipole correction) then relaxed it for up to 12 steps, towards 0.12 eV/Å. Atoms tagged 0 stayed where the potentials put them, and those tagged 2 moved as one body. The undoped stacks' and crystalline oxides' values were calculated beforehand in the DFT code, with the same PAW files. A threshold shift is the vacuum step of a blank, which is the same stack with a layer of HfO₂, less this stack's.", "check_against_measurements": "This method missed its check: for six elements, differences between mean shifts were 0.32 V off, where 0.25 was allowed and predicting no change gives 0.44. That supports a large change's direction, and not its size. The other quantities are unchecked. No measured shift was compared for Ga. Measured with Y alone, in other stacks: −0.14 V for 0.1 nm of its oxide, and −0.22 V for 0.7 nm (Zheng et al., IEEE Transactions on Electron Devices, 2022).", "limits": "There is no silicon channel, gate metal or fixed charge, and the layer was put at the interface by hand. The potentials have no explicit long-range electrostatics. PET-MAD's energies favour large dipoles more than r²SCAN's do, so it probably exaggerates differences between layers. The slab's free faces can set its gap. The melt's height is fixed by an assumed volume for each oxide, which the added thickness mostly repeats.", "note": "This is one small glass. Its step scatters from glass to glass by 0.6 to 1.2 V, depending on the layer, so only the mean of many is a prediction. A state's shares are as the DFT code divides it among the atoms, and another division would give other shares.", "zero_of_the_shifts": "The blank only adds HfO₂ to HfO₂, which should shift nothing, yet its vacuum step lies 0.26 ± 0.05 V from that of the stack with no layer, for an unknown cause. So the zero of these shifts is unsure by about that much, and those from the blank were mostly more negative than the measured ones. This layer's mean shift is negative from the blank and positive from the stack with no layer, so the calculation doesn't show which way it moves a threshold.", "threshold_shift_of_all_cells_V": {"mean": -0.03, "standard_error": 0.063, "cells": 128, "mean_from_the_stack_with_no_layer": 0.234}, "r2SCAN": {"vacuum_step_hafnia_less_silica_eV": 0.832, "slab_gap_eV": 3.025, "highest_filled_state_shares": {"O": 0.95, "Si": 0.0, "Hf": 0.05, "Ga": 0.0, "Y": 0.0}, "lowest_empty_state_shares": {"O": 0.65, "Si": 0.26, "Hf": 0.03, "Ga": 0.06, "Y": 0.01}, "threshold_shift_V": -1.566, "largest_force_left_eV_per_angstrom": 0.109, "dopants": {"Ga": {"effective_coordination_number": 4.19, "oxygen_bond_angstrom": 1.877, "share_of_its_oxygens_on_Si": 0.32, "share_of_its_oxygens_on_Hf": 0.64}, "Y": {"effective_coordination_number": 4.62, "oxygen_bond_angstrom": 2.245, "share_of_its_oxygens_on_Si": 0.3, "share_of_its_oxygens_on_Hf": 0.8}}, "Si_O_Si_bridges": 43, "oxygens_on_one_Si": 10, "O_O_bonds": 0}, "structure_from_the_learned_potentials": {"cell_angstrom": [10.5, 10.5, 29.0], "elements": "O O Si O O O O O O O Si O O O Si Si O O Si Si O O Si Si O O Si O Si Si O Si Si Si Si Si O Si Si O Si O Si O O O O O Si O O O O O O Si O O O O O O O Si O O Si O O O O O O Hf Hf Hf O O O Hf O O O O O Hf O O O Hf Hf Hf O O O Hf O O O O O Hf O O O O O O O Hf O O O O Hf O Hf O O Hf Hf O O O Hf O O O O O Hf O Hf Hf Hf Hf O Hf O O O Hf O Hf O O O O O O O Ga Y Ga Ga Ga Y O O O O Ga O Ga", "tags": "10100010110100101111011010000011100011111111101011110000100000100001011122112221211122111112122221211212212122121111121221112222222111121112222111111111111111111111", "positions_angstrom": [[8.568, 8.391, 10.199], [10.096, 2.97, 6.155], [1.314, 9.959, 11.356], [10.276, 7.886, 8.278], [8.275, 9.634, 7.635], [0.673, 5.413, 7.397], [8.597, 5.668, 10.049], [6.567, 9.819, 5.49], [1.007, 6.347, 9.835], [10.384, 9.773, 12.24], [7.968, 6.648, 6.504], [6.92, 2.748, 12.887], [10.433, 0.871, 7.7], [6.603, 4.826, 8.496], [9.269, 0.434, 12.883], [10.237, 1.318, 6.145], [4.631, 7.856, 12.29], [9.7, 8.954, 18.188], [8.177, 2.954, 11.881], [1.951, 5.306, 10.608], [8.426, 7.992, 5.648], [2.109, 0.666, 12.011], [5.85, 6.882, 12.903], [3.906, 7.888, 8.054], [3.159, 6.179, 11.199], [9.047, 0.356, 5.521], [1.273, 0.52, 8.531], [5.052, 3.951, 6.675], [8.095, 9.594, 6.022], [8.754, 8.41, 8.587], [7.086, 7.019, 11.832], [3.508, 7.752, 11.134], [3.096, 2.758, 9.675], [2.573, 0.771, 5.991], [4.541, 2.48, 7.126], [5.128, 10.182, 6.155], [2.101, 8.538, 11.596], [10.259, 5.241, 12.622], [10.174, 1.817, 15.552], [1.9, 8.619, 14.412], [8.424, 6.963, 10.991], [10.03, 1.135, 14.084], [3.434, 1.573, 12.412], [2.536, 4.265, 9.547], [3.607, 2.587, 11.169], [2.347, 10.496, 7.427], [5.774, 2.222, 14.96], [4.578, 6.407, 7.905], [8.07, 4.36, 9.24], [1.024, 4.686, 11.788], [9.727, 6.743, 12.02], [7.679, 3.293, 10.38], [7.896, 7.128, 8.073], [5.435, 1.147, 6.837], [3.135, 2.264, 6.329], [9.962, 4.317, 7.118], [9.07, 4.167, 12.553], [4.354, 2.448, 8.732], [2.32, 7.533, 7.816], [6.473, 6.124, 6.147], [8.878, 5.3, 6.394], [1.109, 0.936, 5.31], [3.982, 8.295, 9.664], [0.96, 6.769, 8.291], [9.624, 3.639, 8.564], [4.681, 8.892, 7.041], [5.628, 5.337, 7.298], [1.85, 1.833, 9.254], [3.78, 10.468, 5.231], [7.783, 10.42, 13.322], [9.082, 3.044, 15.791], [0.962, 10.03, 9.781], [5.796, 5.648, 21.758], [7.051, 2.146, 23.339], [0.334, 7.974, 13.613], [5.812, 1.979, 19.644], [8.519, 5.65, 21.945], [5.796, 2.147, 21.757], [5.759, 0.397, 23.714], [8.745, 7.056, 18.133], [5.757, 7.403, 23.714], [3.511, 0.628, 16.036], [3.795, 7.182, 16.374], [6.194, 7.67, 14.257], [0.504, 3.899, 23.706], [9.635, 7.399, 22.232], [2.097, 1.624, 18.835], [1.991, 3.958, 20.226], [8.655, 5.083, 17.529], [5.985, 9.121, 19.644], [5.644, 1.009, 16.545], [7.053, 9.145, 23.339], [10.189, 0.328, 19.968], [3.271, 2.149, 21.954], [5.799, 9.144, 21.756], [9.633, 3.898, 22.231], [0.505, 0.398, 23.707], [7.276, 7.775, 19.251], [8.521, 9.148, 21.946], [4.666, 3.576, 19.992], [7.166, 0.332, 19.459], [4.383, 7.401, 22.244], [10.133, 0.677, 16.646], [8.2, 7.397, 23.762], [2.945, 3.899, 23.766], [5.732, 10.142, 14.921], [5.757, 3.901, 23.714], [9.821, 4.08, 20.186], [8.198, 3.899, 23.758], [1.796, 9.147, 23.339], [9.86, 7.226, 20.095], [0.503, 7.398, 23.707], [3.206, 2.496, 13.685], [7.811, 7.632, 16.53], [0.728, 5.49, 19.619], [3.628, 5.506, 18.255], [0.423, 2.414, 19.643], [0.547, 5.643, 21.75], [0.975, 3.922, 18.091], [1.797, 5.646, 23.338], [7.052, 5.649, 23.339], [4.56, 7.708, 20.029], [6.68, 2.473, 17.77], [3.289, 3.772, 16.435], [9.634, 0.399, 22.233], [3.268, 9.151, 21.953], [2.944, 0.399, 23.769], [3.269, 5.65, 21.952], [0.544, 2.146, 21.752], [8.2, 0.397, 23.761], [4.385, 0.399, 22.245], [9.209, 2.243, 18.536], [7.493, 8.949, 15.19], [0.589, 8.852, 19.637], [8.856, 0.274, 18.175], [4.385, 3.901, 22.242], [2.209, 9.304, 18.444], [3.132, 3.512, 18.623], [5.911, 4.883, 15.795], [0.546, 9.144, 21.751], [8.517, 2.148, 21.945], [1.798, 2.148, 23.338], [2.943, 7.399, 23.767], [3.405, 7.54, 18.476], [9.377, 8.677, 14.538], [4.705, 0.589, 12.53], [4.804, 9.486, 17.867], [4.455, 1.79, 18.073], [9.044, 1.578, 11.743], [0.218, 5.848, 14.07], [4.549, 0.385, 20.124], [5.953, 3.975, 14.231], [3.862, 8.977, 15.173], [8.2, 3.367, 17.442], [3.341, 0.272, 18.474], [4.329, 5.38, 16.469], [0.147, 4.804, 16.332], [1.912, 7.194, 19.779], [1.029, 2.705, 15.496], [0.289, 6.461, 17.735], [5.523, 5.312, 13.033], [6.175, 0.976, 13.53], [7.445, 10.472, 16.68], [2.823, 2.27, 15.443]]}, "structure_after_r2SCAN": {"cell_angstrom": [10.5, 10.5, 29.0], "elements": "O O Si O O O O O O O Si O O O Si Si O O Si Si O O Si Si O O Si O Si Si O Si Si Si Si Si O Si Si O Si O Si O O O O O Si O O O O O O Si O O O O O O O Si O O Si O O O O O O Hf Hf Hf O O O Hf O O O O O Hf O O O Hf Hf Hf O O O Hf O O O O O Hf O O O O O O O Hf O O O O Hf O Hf O O Hf Hf O O O Hf O O O O O Hf O Hf Hf Hf Hf O Hf O O O Hf O Hf O O O O O O O Ga Y Ga Ga Ga Y O O O O Ga O Ga", "tags": "10100010110100101111011010000011100011111111101011110000100000100001011122112221211122111112122221211212212122121111121221112222222111121112222111111111111111111111", "positions_angstrom": [[8.591, 8.38, 10.201], [10.096, 2.97, 6.155], [1.425, 9.909, 11.337], [10.276, 7.886, 8.278], [8.275, 9.634, 7.635], [0.673, 5.413, 7.397], [8.637, 5.68, 10.023], [6.567, 9.819, 5.49], [1.045, 6.341, 9.827], [10.516, 9.76, 12.227], [7.968, 6.648, 6.504], [7.064, 2.721, 12.927], [10.433, 0.871, 7.7], [6.603, 4.826, 8.496], [9.412, 0.427, 12.867], [10.237, 1.318, 6.145], [4.748, 7.774, 12.256], [9.951, 8.791, 18.215], [8.284, 2.939, 11.891], [2.007, 5.297, 10.578], [8.426, 7.992, 5.648], [2.304, 0.566, 11.958], [5.945, 6.817, 12.942], [3.906, 7.888, 8.054], [3.255, 6.141, 11.114], [9.047, 0.356, 5.521], [1.273, 0.52, 8.531], [5.052, 3.951, 6.675], [8.095, 9.594, 6.022], [8.754, 8.41, 8.587], [7.206, 6.954, 11.897], [3.606, 7.712, 11.129], [3.102, 2.748, 9.689], [2.573, 0.771, 5.991], [4.541, 2.48, 7.126], [5.128, 10.182, 6.155], [2.181, 8.469, 11.594], [10.362, 5.239, 12.63], [10.367, 1.689, 15.554], [2.111, 8.51, 14.451], [8.512, 6.95, 11.014], [10.225, 1.133, 14.029], [3.589, 1.519, 12.392], [2.548, 4.248, 9.503], [3.618, 2.598, 11.18], [2.347, 10.496, 7.427], [5.924, 2.133, 14.993], [4.578, 6.407, 7.905], [8.081, 4.364, 9.26], [1.12, 4.682, 11.78], [9.839, 6.73, 12.002], [7.722, 3.299, 10.408], [7.896, 7.128, 8.073], [5.435, 1.147, 6.837], [3.135, 2.264, 6.329], [9.962, 4.317, 7.118], [9.175, 4.165, 12.534], [4.354, 2.448, 8.732], [2.32, 7.533, 7.816], [6.473, 6.124, 6.147], [8.878, 5.3, 6.394], [1.109, 0.936, 5.31], [4.024, 8.303, 9.652], [0.96, 6.769, 8.291], [9.624, 3.639, 8.564], [4.681, 8.892, 7.041], [5.628, 5.337, 7.298], [1.853, 1.83, 9.252], [3.78, 10.468, 5.231], [7.946, 10.395, 13.327], [9.296, 2.919, 15.825], [1.032, 9.996, 9.766], [6.04, 5.435, 21.819], [7.295, 1.933, 23.4], [0.529, 7.939, 13.628], [6.07, 1.802, 19.72], [8.763, 5.437, 22.006], [6.041, 1.933, 21.818], [6.003, 0.184, 23.775], [8.984, 6.918, 18.13], [6.001, 7.19, 23.775], [3.713, 0.505, 16.105], [3.973, 6.998, 16.45], [6.275, 7.613, 14.292], [0.748, 3.685, 23.767], [9.879, 7.185, 22.293], [2.324, 1.452, 18.831], [2.212, 3.741, 20.28], [8.911, 4.926, 17.598], [6.202, 8.949, 19.699], [5.86, 0.91, 16.592], [7.297, 8.932, 23.4], [10.431, 0.134, 19.999], [3.515, 1.936, 22.014], [6.043, 8.93, 21.817], [9.877, 3.685, 22.292], [0.749, 0.184, 23.768], [7.506, 7.649, 19.22], [8.765, 8.934, 22.006], [4.901, 3.376, 20.065], [7.395, 0.154, 19.476], [4.627, 7.188, 22.305], [10.259, 0.474, 16.561], [8.444, 7.183, 23.823], [3.189, 3.685, 23.827], [5.891, 10.058, 14.929], [6.001, 3.687, 23.775], [10.045, 3.861, 20.235], [8.442, 3.685, 23.819], [2.04, 8.934, 23.4], [10.074, 7.027, 20.121], [0.747, 7.185, 23.768], [3.354, 2.353, 13.718], [8.082, 7.489, 16.483], [0.926, 5.293, 19.68], [3.902, 5.318, 18.339], [0.672, 2.212, 19.706], [0.791, 5.429, 21.811], [1.224, 3.782, 18.146], [2.041, 5.433, 23.399], [7.296, 5.435, 23.4], [4.805, 7.52, 20.071], [6.919, 2.333, 17.816], [3.542, 3.604, 16.486], [9.878, 0.186, 22.294], [3.513, 8.938, 22.014], [3.188, 0.186, 23.83], [3.513, 5.437, 22.013], [0.788, 1.933, 21.812], [8.444, 0.184, 23.822], [4.629, 0.186, 22.306], [9.491, 2.046, 18.527], [7.674, 8.844, 15.209], [0.81, 8.659, 19.701], [9.085, 0.09, 18.19], [4.629, 3.688, 22.303], [2.436, 9.126, 18.535], [3.38, 3.338, 18.699], [6.138, 4.795, 15.823], [0.79, 8.93, 21.812], [8.761, 1.934, 22.006], [2.042, 1.935, 23.399], [3.187, 7.185, 23.828], [3.612, 7.34, 18.564], [9.544, 8.643, 14.497], [4.923, 0.618, 12.417], [5.007, 9.314, 17.883], [4.709, 1.608, 18.154], [9.162, 1.571, 11.72], [0.358, 5.821, 14.065], [4.788, 0.195, 20.176], [6.12, 3.894, 14.266], [4.04, 8.855, 15.361], [8.456, 3.208, 17.5], [3.574, 0.096, 18.54], [4.556, 5.216, 16.552], [0.396, 4.657, 16.395], [2.132, 6.99, 19.847], [1.244, 2.543, 15.576], [0.536, 6.314, 17.761], [5.611, 5.251, 13.092], [6.305, 0.893, 13.567], [7.62, 10.314, 16.71], [3.036, 2.126, 15.492]]}, "run_times": ["melt and quench of 2 cells with the learned potential PET-MAD, 64 runs (164 atoms): 2,656 to 9,174 s each on 4 vCPUs (AMD EPYC, Intel Xeon).", "r²SCAN relaxation, 128 runs (164 atoms): 116 to 869 s each on 16 vCPUs (AMD EPYC, Intel Xeon).", "HSE06 single point, 4 runs (164 atoms): 796 to 1,583 s each on 16 vCPUs (Intel Xeon)."]}